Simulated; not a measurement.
{"series": "Capture at the levels of As_N–v_Ga in wurtzite GaN", "what_changes": "the charge", "about": "These values are gathered from the members' own records, and the series may have further members that aren't given here. A pair of members is compared in the methods that have both. The methods disagree on it if two put it in opposite orders, each by more than any stated margin, and it's otherwise too close to tell if one is within that margin. Signs are counted likewise. A percentage is null where the mean size is within the margin. Agreement between methods doesn't show that they're right.", "quantities": [{"quantity": "the level above the valence band, in eV", "methods_and_checks": ["DFT, in supercells of 120 to 224 sites, with the screened hybrid HSE06, r²SCAN with 1/ε∞ of exact exchange (DD-r²SCAN), the middle-range hybrid HISS and plain r²SCAN. Each has its own band edges and its own curves, along the line between the two charges' minima. A small v is a vacancy. HSE06's levels passed their lab check, missing 55 measured ones, mostly in Si, Ge and GaN, by 0.13 eV on average (10% of the gap), while HISS's and r²SCAN's failed it. HSE06's differences within a host missed by 0.14 eV, nearly their own mean size, its only three in oxides were about 0.4 eV too shallow, and no gate oxide or silicon nitride was checked."], "members": [{"member": "(-1/-2)", "note": "Its own record has further notes. The search for starts, in HSE06 or r²SCAN, met a state well under its own lowest As_N–v_Ga(-1), at this charge or another, in which the host had rearranged further or another defect had formed. That state wasn't taken as a start.", "HSE06": 2.5, "DD-r²SCAN": 2.55, "r²SCAN": 1.98}, {"member": "(-2/-3)", "note": "It's outside the gap in r²SCAN.", "HSE06": 3.0, "DD-r²SCAN": 3.21, "HISS": 3.29, "r²SCAN": 2.53}], "agreement": {"margin": 0.03, "all methods": {"on_each_member's_sign": {"agree": 2, "disagree": 0}, "on_each_pair's_order": {"agree": 1, "disagree": 0}}, "DD-r²SCAN against HSE06": {"on_each_member's_sign": {"agree": 2, "disagree": 0}, "on_each_pair's_order": {"agree": 1, "disagree": 0}, "mean_difference": 0.13, "mean_absolute_difference_as_percent_of_the_mean_size": 4.7, "mean_absolute_difference_in_changes_between_members_as_percent_of_their_mean_size": 32.0}, "r²SCAN against HSE06": {"on_each_member's_sign": {"agree": 2, "disagree": 0}, "on_each_pair's_order": {"agree": 1, "disagree": 0}, "mean_difference": -0.495, "mean_absolute_difference_as_percent_of_the_mean_size": 18.0, "mean_absolute_difference_in_changes_between_members_as_percent_of_their_mean_size": 10.0}}}, {"quantity": "the mean of the two charges' relaxation energies, in eV", "methods_and_checks": ["DFT, in supercells of 120 to 224 sites, with the screened hybrid HSE06, r²SCAN with 1/ε∞ of exact exchange (DD-r²SCAN), the middle-range hybrid HISS and plain r²SCAN. Each has its own band edges and its own curves, along the line between the two charges' minima. A small v is a vacancy. These missed their lab check: 20 in HSE06, mostly in GaN, were too large by 0.17 eV on average (53% of their mean), as an offset and not a factor, though changes within a host were good to 28%."], "members": [{"member": "(-1/-2)", "note": "Its own record has further notes.", "HSE06": 0.61, "DD-r²SCAN": 0.6, "r²SCAN": 0.51}, {"member": "(-2/-3)", "HSE06": 0.5, "DD-r²SCAN": 0.51, "HISS": 0.56, "r²SCAN": 0.43}], "agreement": {"margin": 0.03, "all methods": {"on_each_member's_sign": {"agree": 2, "disagree": 0}, "on_each_pair's_order": {"agree": 1, "disagree": 0}}, "DD-r²SCAN against HSE06": {"on_each_member's_sign": {"agree": 2, "disagree": 0}, "on_each_pair's_order": {"agree": 1, "disagree": 0}, "mean_difference": 0.0, "mean_absolute_difference_as_percent_of_the_mean_size": 1.8, "mean_absolute_difference_in_changes_between_members_as_percent_of_their_mean_size": 18.2}, "r²SCAN against HSE06": {"on_each_member's_sign": {"agree": 2, "disagree": 0}, "on_each_pair's_order": {"agree": 1, "disagree": 0}, "mean_difference": -0.085, "mean_absolute_difference_as_percent_of_the_mean_size": 15.3, "mean_absolute_difference_in_changes_between_members_as_percent_of_their_mean_size": 27.3}}}, {"quantity": "the classical barrier to capturing an electron, in eV, where the level is in the gap and the curves give one under 2.5", "methods_and_checks": ["DFT, in supercells of 120 to 224 sites, with the screened hybrid HSE06, r²SCAN with 1/ε∞ of exact exchange (DD-r²SCAN), the middle-range hybrid HISS and plain r²SCAN. Each has its own band edges and its own curves, along the line between the two charges' minima. A small v is a vacancy. These missed their lab check: half of 16 in HSE06 were 0.12 to 2.3 eV where the measured activation energy is under 0.09, so a high one doesn't show that the real capture is slow."], "members": [{"member": "(-1/-2)", "note": "Its own record has further notes.", "HSE06": 0.0, "DD-r²SCAN": 0.08, "r²SCAN": 0.01}, {"member": "(-2/-3)", "HSE06": 0.04, "DD-r²SCAN": 0.0, "HISS": 0.02}], "agreement": {"margin": 0.03, "all methods": {"on_each_member's_sign": {"agree": 0, "disagree": 0, "too_close_to_tell": 2}, "on_each_pair's_order": {"agree": 0, "disagree": 1}}, "DD-r²SCAN against HSE06": {"on_each_member's_sign": {"agree": 0, "disagree": 0, "too_close_to_tell": 2}, "on_each_pair's_order": {"agree": 0, "disagree": 1}, "mean_difference": 0.02, "mean_absolute_difference_as_percent_of_the_mean_size": null, "mean_absolute_difference_in_changes_between_members_as_percent_of_their_mean_size": 300.0}}}]}